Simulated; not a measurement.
{"formula": "La2MnIr4Si3", "space_group": "P-4m2", "property": "Bader charges", "method": {"name": "r²SCAN, with Bader's analysis of the density", "program": "our DFT code", "known_error": "In our tests on over 100 crystals, our DFT code's and VASP's mean charges of an element differed by 0.01 e in the median, and by about 0.3 e at most, in perchlorates, where our DFT code's match a calculation with all the electrons."}, "notes": ["Sites are numbered by element in the order of the structure's list, and are given only where an element's atoms differ by 0.05 e or more.", "A Bader charge is not an oxidation state: in a salt it's usually smaller, and in an alloy it also counts how the atoms share the space.", "Our own script averages the atoms' charges, and gives any maximum of the density on a bond between two like atoms of a non-metal or metalloid to those atoms.", "Electrons between the atoms, as in an electride, count as an atom's unless the density has a maximum there.", "The values leave out spin–orbit coupling.", "The remaining notes are on the crystal's structure and ground state.", "r²SCAN can give a metal moments that are too large, or that the real one lacks, and can choose the wrong order."], "values": {"mean_charges_e": {"La": 1.61, "Mn": 0.74, "Ir": -1.56, "Si": 0.76}, "charges_of_unlike_sites_e": {"Ir1": -1.36, "Ir2": -1.39, "Ir3": -1.74, "Si1": 0.55, "Si2": 0.86}, "mean_basin_volumes_Å3": {"La": 19.5, "Mn": 11.5, "Ir": 22.9, "Si": 12.0}}, "structure": {"cell": {"a": 4.177, "c": 10.203}, "sites": [["La", "2g", 0, 0.5, 0.2488], ["Mn", "1a", 0, 0, 0], ["Ir", "1c", 0.5, 0.5, 0.5], ["Ir", "1d", 0, 0, 0.5], ["Ir", "2g", 0, 0.5, 0.866], ["Si", "1b", 0.5, 0.5, 0], ["Si", "2g", 0, 0.5, 0.6242]], "relaxed_in": "r²SCAN", "starting_structure": "a calculated one from the Alexandria database"}, "ground_state": {"method": "r²SCAN", "program": "our DFT code", "energy_above_hull_meV_per_atom": 0, "magnetic_order": "antiferromagnetic"}, "run_times": {"this_property": ["Our DFT code, r²SCAN single point with Bader charges (20 atoms, 243 k-points, spin-polarised): 69 s on 16 vCPUs (AMD EPYC)."]}}